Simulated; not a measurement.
{"formula": "BaMnFeF7", "space_group": "P2_1/c", "property": "Bader charges", "method": {"name": "r²SCAN+U (U = 1.7 eV on Mn and 2.5 eV on Fe), with Bader's analysis of the density", "program": "our DFT code", "known_error": "In our tests on over 100 crystals, our DFT code's and VASP's mean charges of an element differed by 0.01 e in the median, and by about 0.3 e at most, in perchlorates, where our DFT code's match a calculation with all the electrons."}, "notes": ["A Bader charge is not an oxidation state: in a salt it's usually smaller, and in an alloy it also counts how the atoms share the space.", "Our own script averages the atoms' charges, and gives any maximum of the density on a bond between two like atoms of a non-metal or metalloid to those atoms.", "The remaining notes are on the crystal's structure and ground state.", "In our tests on five chlorides and bromides, the gap in r²SCAN with a U was up to 1.5 eV too narrow. We have tested no fluoride, whose gap may be several eV too narrow.", "r²SCAN+U can choose the wrong magnetic order, or give one to a crystal that really has none."], "values": {"mean_charges_e": {"Ba": 1.77, "Mn": 1.68, "Fe": 2.11, "F": -0.79}, "mean_basin_volumes_Å3": {"Ba": 23.7, "Mn": 9.8, "Fe": 7.2, "F": 13.9}}, "structure": {"cell": {"a": 5.513, "b": 10.99, "c": 9.16, "beta": 94.55}, "sites": [["Ba", "4e", 0.2277, 0.1678, 0.0411], ["Mn", "4e", 0.188, 0.5642, 0.1197], ["Fe", "4e", 0.3058, 0.6214, 0.7349], ["F", "4e", 0.013, 0.5185, 0.7176], ["F", "4e", 0.0988, 0.735, 0.2129], ["F", "4e", 0.1423, 0.1, 0.5076], ["F", "4e", 0.2871, 0.5961, 0.5235], ["F", "4e", 0.3433, 0.6471, 0.9429], ["F", "4e", 0.4056, 0.2151, 0.7841], ["F", "4e", 0.4922, 0.0296, 0.2531]], "relaxed_in": "r²SCAN+U (U = 1.7 eV on Mn and 2.5 eV on Fe)", "starting_structure": "a measured one from the Crystallography Open Database"}, "ground_state": {"method": "r²SCAN+U", "program": "our DFT code", "energy_above_hull_meV_per_atom": 0, "magnetic_order": "ferrimagnetic"}, "run_times": {"this_property": ["Our DFT code, r²SCAN+U single point with Bader charges (40 atoms, 72 k-points, spin-polarised): 89 s on 16 vCPUs (AMD EPYC)."]}}